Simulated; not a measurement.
{"material": "amorphous Sb₂₂Ge₂₀Se₅₈", "nominal_atomic_percent": {"Ge": 20.0, "Sb": 22.0, "Se": 58.0}, "how_its_cells_were_made": "A learned potential (a NEP) cooled 6 melts of about 100 atoms (starting temperature 1200 K) at 0.7 K/ps, under 0.3 GPa, and another, PET-MAD, annealed them. VASP, in r²SCAN+rVV10 without spin, then relaxed each glass's atoms and volume at 0 K. The melts were cooled under a load, which was chosen to bring six trial glasses near their measured densities. So fast a quench leaves more disorder than a real glass has, and the composition may really crystallise or unmix.", "cells": 6, "density": {"method": "The volume that VASP's r²SCAN+rVV10 gave after the learned potential's quench.", "known_error": "It was about 4% under the measured density in 32 chalcogenide glasses and films.", "g_per_cm3": 4.83}, "thermal_conductivity": {"method": "Calculated by the harmonic theory of Allen and Feldman, in r²SCAN+rVV10 without spin, by our plane-wave PAW DFT code. That relaxed each cell's atoms again at its volume, to 0.003 eV/Å, and found its force constants by perturbation theory, at 300 eV and Γ. They were interpolated to 4×4×4 wavevectors, with the long-ranged forces of the Born charges. Those forces are left out in cell 3, and the levels there are smeared by 0.05 eV. A mode's diffusivity sums its couplings to the others by the heat flux, and we gave that sum's delta function a Gaussian's standard deviation of 0.36 to 0.37 meV, which is four spacings of the lower half of the modes. The modes have Bose–Einstein statistics, and the structure is frozen at every temperature. Anharmonicity, the long free paths of sound waves, any electrons' heat and a film's interfaces are left out.", "known_error": "It usually reads low, and it failed its check on changes. For about 35 chalcogenide glasses and films at room temperature, it gave a median of about 0.75 of the measured value, and 0.6 to 1.15 for eight in ten. Most bulk selenides read about 0.7, as did Ge₂Sb₂Te₅, the best-measured film, while one laboratory's films and two Te-rich glasses mostly read high. It followed the changes among bulk Ge–Ga–Se glasses, but among like tellurides it did worse than assuming none. Other temperatures are unchecked, and many such glasses soften or crystallise below 600 K.", "numerical_tests": "In tests on about ten chalcogenide cells, another k-point moved the value at 300 K by up to 4%, and the recommended 500 eV by about 1% at most. Leaving out the Born charges' forces lowered it by 2 to 6%. VASP's force constants, with our own sum, gave 7% more in one cell. Twice the atoms moved GeSe₂'s by −1 ± 3%.", "cautions": ["Some of these results are doubtful; see the notes after them."], "at_300_k_w_per_m_k": 0.159, "its_standard_error_over_the_cells": 0.005, "by_cell_at_300_k_w_per_m_k": {"1": 0.177, "2": 0.154, "3": 0.157, "4": 0.166, "5": 0.139, "6": 0.162}, "thermal_diffusivity_at_300_k_mm2_per_s": 0.12, "by_temperature_w_per_m_k": {"100 K": 0.144, "150 K": 0.153, "200 K": 0.156, "250 K": 0.158, "300 K": 0.159, "400 K": 0.16, "500 K": 0.161, "600 K": 0.161}, "notes_on_the_results": {"cautions": ["In cell 1, some interpolated modes away from Γ are imaginary, and are left out.", "Cell 3: Its response to a field was very uneven, or off by over 10% by the program's estimate, so it was run again without the field."]}}, "minimum_thermal_conductivity": {"method": "Cahill and Pohl's formula, for comparison, with the speeds of sound from Voigt's averages of VASP's r²SCAN+rVV10 elastic constants. For those a learned potential proposed how the ions follow a strain.", "known_error": "It reads high. For about 35 chalcogenides, the value at 300 K was a median 1.3 times the measured one, and 1.1 to 2.1 for eight in ten. Such cells' Young's moduli average about 14% under the measured ones, so the speeds are probably a little low.", "longitudinal_and_transverse_speeds_km_per_s": [2.32, 1.24], "at_300_k_w_per_m_k": 0.27, "at_high_temperature_w_per_m_k": 0.28}, "thermodynamics": {"method": "Our harmonic sums over the same r²SCAN+rVV10 modes of our DFT code, at constant volume.", "known_error": "They weren't checked against measurements. They leave out anharmonicity, expansion, the glass transition and the configurational entropy.", "heat_capacity_j_per_g_k": {"100 K": 0.208, "150 K": 0.243, "200 K": 0.26, "250 K": 0.269, "300 K": 0.274, "400 K": 0.279, "500 K": 0.282, "600 K": 0.283}, "vibrational_entropy_at_300_k_j_per_k_and_mole_of_atoms": 42.7, "zero_point_energy_mev_per_atom": 24.6}, "vibrations": {"method": "Our sums over the same harmonic r²SCAN+rVV10 modes and Allen–Feldman diffusivities of our DFT code, with the cells pooled. A participation ratio is 1 where all atoms share a mode's energy equally.", "known_error": "They weren't checked against measurements. In four cells of various glasses, VASP's wavenumbers agreed within about 5 cm⁻¹ (root mean square). So small a cell describes the lowest band poorly, and overstates a localised mode's participation ratio.", "columns": ["per cent of the modes", "their mean diffusivity in mm²/s", "per cent of the conductivity at 300 K", "their mean participation ratio at Γ", "per cent of the infrared intensity at Γ, by the Born charges of cells 1, 2, 4, 5 and 6"], "by_wavenumber_per_cm": {"0 to 20": [2.6, 0.494, 11.0, 0.4, 0.2], "20 to 40": [8.7, 0.3, 22.5, 0.47, 1.8], "40 to 60": [11.1, 0.212, 20.4, 0.47, 3.4], "60 to 80": [11.9, 0.163, 16.6, 0.46, 4.7], "80 to 100": [11.1, 0.118, 11.2, 0.41, 6.4], "100 to 120": [7.8, 0.077, 5.1, 0.34, 5.7], "120 to 140": [4.6, 0.047, 1.8, 0.22, 4.8], "140 to 160": [3.9, 0.034, 1.1, 0.13, 9.2], "160 to 180": [5.9, 0.047, 2.3, 0.16, 13.5], "180 to 200": [8.2, 0.05, 3.3, 0.21, 14.8], "200 to 220": [8.9, 0.041, 2.9, 0.21, 8.7], "220 to 240": [3.6, 0.016, 0.4, 0.09, 4.0], "240 to 260": [2.9, 0.017, 0.4, 0.08, 6.9], "260 to 280": [3.4, 0.014, 0.3, 0.07, 5.8], "280 to 300": [4.6, 0.014, 0.5, 0.07, 8.4], "300 to 320": [1.0, 0.008, 0.1, 0.04, 1.6]}}, "dielectric_response": {"method": "Perturbation theory in r²SCAN+rVV10 by our DFT code, on one shifted k-point, with the ions' part from the harmonic modes at Γ. One soft mode can dominate that part in a cell, so these are medians over cells 1, 2, 4, 5 and 6.", "known_error": "These weren't checked against measurements, and defect levels in a quenched cell's gap can inflate them. In 99 chalcogenide cells the electronic constant was a median 6% above that of a method in VASP, and the static one 9%. In cells 1, 2, 4 and 5, the program warned that the k-points may be too few for this response.", "electronic_dielectric_constant": 10.2, "static_dielectric_constant": 19.9, "mean_born_charges_e": {"Ge": 2.42, "Sb": 2.56, "Se": -1.8}}, "run_times": ["r²SCAN+rVV10 relaxation, perturbation theory with a field and Allen–Feldman sums in our DFT code, 6 runs (100 atoms): 1,031 to 1,309 s each on 16 vCPUs (AMD EPYC).", "r²SCAN+rVV10 relaxation, perturbation theory and Allen–Feldman sums in our DFT code (100 atoms): 841 s on 16 vCPUs (AMD EPYC)."]}